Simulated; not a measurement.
{"formula": "C10H16O10Zn", "space_group": "P-1", "property": "relaxed structure and formation energy", "method": {"name": "r²SCAN+rVV10", "program": "dft", "known_error": "On molecular and organic crystals with hydrogen in our tests, none with a Hubbard U, it put 14 formation energies 0.1 eV per atom below their measured enthalpies, and made volumes 5% too small, on average. Its competing phases and elements may have used one too. Put on one zero, their energies agreed within 0.13 meV per atom in nine of ten, but about one magnetic run in fifty ended in another state."}, "notes": ["The hull is built from a list of measured and predicted phases of these elements, in the same method. Most of those were relaxed by a learned potential and then loosely by DFT, which in a few left the potential's cell as it was.", "The formation energy leaves out zero-point energy, which matters with so much hydrogen.", "An organic compound can lie far above the hull and still keep, since its bonds change only over high barriers.", "The groups are judged by their atoms' distances, and leave out bonds to metals.", "A label such as H1 counts that element's sites, in the structure's order.", "The formation energy is relative to hcp Zn, H₂ molecules, graphite and O₂ molecules.", "Our list of phases has no other structure of this formula, so none was compared.", "The gap in r²SCAN+rVV10 is typically 20 to 30% too narrow, by our tests."], "structure": {"cell": {"a": 4.831, "b": 5.537, "c": 11.753, "alpha": 93.95, "beta": 94.43, "gamma": 94.96}, "sites": [["Zn", "1a", 0, 0, 0], ["H", "2i", 0.0392, 0.7013, 0.6462], ["H", "2i", 0.1596, 0.6877, 0.8426], ["H", "2i", 0.2181, 0.362, 0.9251], ["H", "2i", 0.278, 0.727, 0.3897], ["H", "2i", 0.3322, 0.3678, 0.5101], ["H", "2i", 0.3812, 0.9192, 0.8428], ["H", "2i", 0.4484, 0.2875, 0.0196], ["H", "2i", 0.4934, 0.5658, 0.3001], ["C", "2i", 0.0217, 0.8325, 0.5821], ["C", "2i", 0.1891, 0.2057, 0.5063], ["C", "2i", 0.1831, 0.7494, 0.2105], ["C", "2i", 0.2121, 0.038, 0.5891], ["C", "2i", 0.391, 0.7343, 0.3127], ["O", "2i", 0.0366, 0.3913, 0.7951], ["O", "2i", 0.2634, 0.8229, 0.8903], ["O", "2i", 0.2469, 0.9006, 0.1393], ["O", "2i", 0.2531, 0.3177, 1.0047], ["O", "2i", 0.411, 0.0599, 0.6789]], "relaxed_in": "r²SCAN+rVV10", "before_relaxation": {"source": "a measured one from the Crystallography Open Database", "space_group": "P-1", "cell": {"a": 4.924, "b": 5.786, "c": 11.843, "alpha": 92.21, "beta": 95.08, "gamma": 96.86}, "sites": [["Zn", "1a", 0, 0, 0], ["H", "2i", 0.0371, 0.7257, 0.636], ["H", "2i", 0.148, 0.71, 0.852], ["H", "2i", 0.239, 0.346, 0.932], ["H", "2i", 0.3062, 0.7296, 0.3798], ["H", "2i", 0.3079, 0.3385, 0.5119], ["H", "2i", 0.336, 0.909, 0.848], ["H", "2i", 0.431, 0.279, 0.013], ["H", "2i", 0.4912, 0.5994, 0.3034], ["C", "2i", 0.0223, 0.8362, 0.5815], ["C", "2i", 0.1846, 0.2028, 0.5074], ["C", "2i", 0.1928, 0.7506, 0.2084], ["C", "2i", 0.2072, 0.0388, 0.5896], ["C", "2i", 0.4002, 0.7381, 0.3112], ["O", "2i", 0.019, 0.3944, 0.7963], ["O", "2i", 0.2391, 0.8236, 0.8889], ["O", "2i", 0.2497, 0.9004, 0.1374], ["O", "2i", 0.266, 0.3009, 0.9987], ["O", "2i", 0.4025, 0.0601, 0.6813]]}}, "values": {"formation_energy_eV_per_atom": -0.7, "energy_above_hull_meV_per_atom": 148, "cohesive_energy_eV_per_atom": 4.61, "band_gap_eV": 3.35, "gap_is_direct": false, "least_direct_gap_eV": 3.4, "density_g_per_cm3": 1.93, "volume_Å3_per_atom": 8.41, "magnetic_order": "none", "covalent_groups_of_non_metals_per_formula_unit": {"C10H8O6": 1, "H2O": 4}, "dimensions_of_bonding": 1, "is_polar": false, "nearest_neighbours_Å": {"H–O": 0.98, "H–C": 1.08, "C–O": 1.26, "Zn–O": 2.05}, "neighbours": {"Zn": "6 O (2 at 2.05, 2 at 2.08 and 2 at 2.13 Å) [ZnO₆ octahedron]", "H1, H4, H5 and H8": "1 C at 1.08 to 1.10 Å", "H2 and H3": "1 O at 0.98 to 0.99 Å, facing 1 O at 1.73 to 1.74 Å (O–H···O 159°)", "H6 and H7": "1 O at 0.98 Å, facing 1 O at 1.86 to 1.97 Å (O–H···O 137 to 152°)", "C1 and C2": "1 H at 1.08 to 1.09 Å and 2 C at 1.39 to 1.40 Å (C–C–C 120°)", "C3": "2 O at 1.26 Å (126° apart) and 1 C at 1.52 Å", "C4": "1 O at 1.36 Å and 2 C at 1.39 and 1.40 Å", "C5": "2 H at 1.09 and 1.10 Å (109° apart), 1 O at 1.42 Å and 1 C at 1.52 Å (O–C–C 109°)", "O1": "1 C at 1.26 Å", "O2 and O4": "2 H at 0.98 to 0.99 Å (109 to 110° apart) and 1 Zn at 2.05 to 2.13 Å", "O3": "1 C at 1.26 Å and 1 Zn at 2.08 Å (C–O–Zn 128°)", "O5": "2 C at 1.36 and 1.42 Å (117° apart)"}, "lowest_mixture_of_other_formulas": [{"formula": "H2O", "space_group": "R-3", "share_of_atoms": 0.608, "formation_energy_eV_per_atom": -1.067, "structure_is_from": "the Materials Project"}, {"formula": "C", "share_of_atoms": 0.257}, {"formula": "Zn7(CO3)2(OH)10", "space_group": "C2/c", "share_of_atoms": 0.095, "formation_energy_eV_per_atom": -1.403, "structure_is_from": "the Materials Project"}, {"formula": "ZnCO3", "space_group": "R-3c", "share_of_atoms": 0.041, "formation_energy_eV_per_atom": -1.623, "structure_is_from": "the Materials Project"}], "energy_above_that_mixture_meV_per_atom": 148}, "measured": ["Measured at an unlisted temperature: a = 4.924 Å, b = 5.786 Å, c = 11.843 Å, α = 92.21°, β = 95.08° and γ = 96.86° (Liu et al., Acta Crystallographica E, 2004; COD 2204330). The relaxed volume is 6.6% smaller. In the measured cell, the relaxed fractional coordinates put every atom but H within 0.15 Å of its measured place, and every H within 0.24 Å. A measured place of H is often rough, above all where it was found with X-rays, which hardly see H and put it too near the atom that it is bonded to.", "Measured: volume 9.01 Å³/atom (293 K, diffraction)."], "notes_on_the_results": {"notes": ["DFT reaches this structure both by itself and after a learned potential has taken the relaxation's first steps. No distortion of lower symmetry was looked for, except any that an order of spins or orbitals brings, so the crystal may be unstable against one.", "Its volume ends 7% smaller than in the measured structure from which it began. The calculation leaves out thermal and zero-point expansion.", "The strongest bonds, judged by their lengths, form chains, and the shortest contact between those is H–O at 1.74 Å. Between atoms other than H it is O–O at 2.67 Å.", "No moments survive from a start with parallel spins.", "The band gap is indirect, from the zone-boundary point k = (0.5, 0, −0.5) to the zone-boundary point k = (0, 0, 0.5). The least direct gap lies at the zone-boundary point k = (0.5, 0, −0.5). Here k is in the reciprocal axes of the conventional cell."]}, "run_times": {"relaxation_and_ground_state": ["The learned potential PET-MAD, first guess at the structure, which DFT may not use (37 atoms): 21 s on 4 vCPUs (Intel Xeon).", "r²SCAN+rVV10 single point, 2 runs (37 atoms, 32 k-points, spin-polarised): 12 to 18 s each on 16 vCPUs.", "r²SCAN+rVV10 relaxation, 4 runs (37 atoms): from 11 s (24 k-points, 8 steps) to 31 s (32 k-points, 15 steps) on 16 vCPUs (AMD EPYC), summing to 90 s.", "r²SCAN+rVV10 single point with band energies, 2 runs (37 atoms, 32 k-points): 8 s (bands at 45 k-points) and 18 s (bands at 132 k-points) on 16 vCPUs (AMD EPYC).", "Together these used 40 vCPU-minutes."]}}